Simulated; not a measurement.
{"series": "Permittivity and gap: rutile TiO₂ with 1 Nd for Ti in 16 formula units, made neutral, in the lowest arrangement found, stress-free", "what_changes": "what makes it neutral", "about": "These values are gathered from the members' own records, and the series may have further members that aren't given here. A pair of members is compared in the methods that have both. The methods disagree on it if two put it in opposite orders, each by more than any stated margin, and it's otherwise too close to tell if one is within that margin. Signs are counted likewise. A percentage is null where the mean size is within the margin. Agreement between methods doesn't show that they're right.", "quantities": [{"quantity": "1000 over the mean static permittivity", "methods_and_checks": ["DFT in VASP at 0 K, in small ordered cells, from structures that the learned potential PET-MAD proposed. Each functional has its own relaxations. A ferroelectric cell's permittivity is that of one frozen domain. So a dopant or strain that makes it more polar can lower it here, and yet raise it at room temperature, by bringing the Curie point nearer. No such permittivity has a check against measurements. Of the checks against measurements that bear on such cells, r²SCAN+rVV10 passed 1 and missed 3, as the members' records say. It missed the check of changes with doping and alloying. A doped cell is one arrangement in one shape of cell, either of which can decide the sign of a change. Undoped rutile TiO₂ is much too soft here. Its permittivity in r²SCAN+rVV10 is about 270 along a and 440 along c, against a measured 90 and 167 at room temperature, and 115 and 251 at 4 K (Samara and Peercy). So it probably turns polar too readily with strain or dopants. In PBEsol even the stress-free crystal distorts, by its vibration at (½, ½, ¼), which the real one doesn't."], "members": [{"member": "1 F for O", "note": "By formal charges, its ions' shifts give a polarisation in µC/cm² of 0.1 in r²SCAN+rVV10, 14.1 in PBEsol and 3.4 in the LDA. In r²SCAN+rVV10 a direction is too flat to resolve, so the value may be as low as 0. Its own record lists a doubt.", "r²SCAN+rVV10": 1.2, "PBEsol": 3.7}, {"member": "1 Ta for Ti", "note": "By formal charges, its ions' shifts give a polarisation in µC/cm² of 13 in r²SCAN+rVV10, 16.9 in PBEsol and 10.4 in the LDA. Its own record lists a doubt.", "r²SCAN+rVV10": 4.8, "PBEsol": 5.2, "LDA": 3.6}, {"member": "1 interstitial H", "note": "By formal charges, its ions' shifts give a polarisation in µC/cm² of 11 in r²SCAN+rVV10, 13 in PBEsol and 10.4 in the LDA. Its own record lists a doubt.", "r²SCAN+rVV10": 6.6, "PBEsol": 5.4, "LDA": 6.8}]}, {"quantity": "the permittivity between fields of ±1 MV/cm along the most polarisable axis", "methods_and_checks": ["DFT in VASP at 0 K, in small ordered cells, from structures that the learned potential PET-MAD proposed. Each functional has its own relaxations. Of the checks against measurements that bear on such cells, r²SCAN+rVV10 passed none and missed 1, as the members' records say. A doped cell is one arrangement in one shape of cell, either of which can decide the sign of a change."], "members": [{"member": "1 F for O", "note": "Its own record lists a doubt.", "r²SCAN+rVV10": 254.0, "PBEsol": 308.0, "LDA": 208.0}, {"member": "1 Ta for Ti", "note": "Its own record lists a doubt.", "r²SCAN+rVV10": 225.0, "PBEsol": 252.0, "LDA": 188.0}, {"member": "1 interstitial H", "note": "The field switches it in every functional. Its own record lists a doubt.", "r²SCAN+rVV10": 265.0, "PBEsol": 326.0, "LDA": 232.0}], "agreement": {"margin": 7.0, "all methods": {"on_each_member's_sign": {"agree": 3, "disagree": 0}, "on_each_pair's_order": {"agree": 3, "disagree": 0}}, "PBEsol against r²SCAN+rVV10": {"on_each_member's_sign": {"agree": 3, "disagree": 0}, "on_each_pair's_order": {"agree": 3, "disagree": 0}, "mean_difference": 47.3, "mean_absolute_difference_as_percent_of_the_mean_size": 19.1, "mean_absolute_difference_in_changes_between_members_as_percent_of_their_mean_size": 85.0}, "LDA against r²SCAN+rVV10": {"on_each_member's_sign": {"agree": 3, "disagree": 0}, "on_each_pair's_order": {"agree": 3, "disagree": 0}, "mean_difference": -38.7, "mean_absolute_difference_as_percent_of_the_mean_size": 15.6, "mean_absolute_difference_in_changes_between_members_as_percent_of_their_mean_size": 32.5}}}, {"quantity": "the gap, in eV", "methods_and_checks": ["DFT in VASP at 0 K, in small ordered cells, from structures that the learned potential PET-MAD proposed. Each functional has its own relaxations, but for the hybrids and any G₀W₀, which are on the r²SCAN+rVV10 structures. Of the checks against measurements that bear on such cells, HSE06 passed 1 and missed none, as the members' records say. A doped cell is one arrangement in one shape of cell, either of which can decide the sign of a change."], "members": [{"member": "1 F for O", "note": "Its own record lists a doubt.", "r²SCAN+rVV10": 2.3, "PBEsol": 2.05, "LDA": 1.91, "HSE06": 3.47, "dielectric-dependent hybrid": 3.16}, {"member": "1 Ta for Ti", "note": "Its own record lists a doubt.", "r²SCAN+rVV10": 2.23, "PBEsol": 1.92, "LDA": 1.82, "HSE06": 3.41, "dielectric-dependent hybrid": 3.11}, {"member": "1 interstitial H", "note": "Its own record lists a doubt.", "r²SCAN+rVV10": 2.32, "PBEsol": 1.98, "LDA": 1.94, "HSE06": 3.51, "dielectric-dependent hybrid": 3.21}], "agreement": {"margin": 0.02, "all methods": {"on_each_member's_sign": {"agree": 3, "disagree": 0}, "on_each_pair's_order": {"agree": 2, "disagree": 1}}, "PBEsol against r²SCAN+rVV10": {"on_each_member's_sign": {"agree": 3, "disagree": 0}, "on_each_pair's_order": {"agree": 2, "disagree": 0, "too_close_to_tell": 1}, "mean_difference": -0.3, "mean_absolute_difference_as_percent_of_the_mean_size": 13.1, "mean_absolute_difference_in_changes_between_members_as_percent_of_their_mean_size": 100.0}, "LDA against r²SCAN+rVV10": {"on_each_member's_sign": {"agree": 3, "disagree": 0}, "on_each_pair's_order": {"agree": 2, "disagree": 0, "too_close_to_tell": 1}, "mean_difference": -0.393, "mean_absolute_difference_as_percent_of_the_mean_size": 17.2, "mean_absolute_difference_in_changes_between_members_as_percent_of_their_mean_size": 33.3}, "HSE06 against r²SCAN+rVV10": {"on_each_member's_sign": {"agree": 3, "disagree": 0}, "on_each_pair's_order": {"agree": 2, "disagree": 0, "too_close_to_tell": 1}, "mean_difference": 1.18, "mean_absolute_difference_as_percent_of_the_mean_size": 51.7, "mean_absolute_difference_in_changes_between_members_as_percent_of_their_mean_size": 22.2}, "dielectric-dependent hybrid against r²SCAN+rVV10": {"on_each_member's_sign": {"agree": 3, "disagree": 0}, "on_each_pair's_order": {"agree": 2, "disagree": 0, "too_close_to_tell": 1}, "mean_difference": 0.877, "mean_absolute_difference_as_percent_of_the_mean_size": 38.4, "mean_absolute_difference_in_changes_between_members_as_percent_of_their_mean_size": 33.3}}}]}